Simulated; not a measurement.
{"formula": "AgRhF6", "space_group": "P-1", "property": "a calculation that gave no result", "of": {"calculation": "a core-hole calculation", "settings": {"element": "Rh", "functional": "hse06"}}, "method": {"name": "a core-hole calculation in HSE06, for the crystal as relaxed in r²SCAN", "program": "dft"}, "notes": ["The remaining notes are on the crystal's structure and ground state.", "r²SCAN can choose the wrong magnetic order, or give one to a crystal that really has none."], "caution": "The crystal's structure or ground state is in some doubt; see the notes after the results.", "structure": {"cell": {"a": 4.984, "b": 5.033, "c": 5.552, "alpha": 113.66, "beta": 91.42, "gamma": 118.77}, "sites": [["Ag", "1a", 0, 0, 0], ["Rh", "1f", 0.5, 0, 0.5], ["F", "2i", 0.1223, 0.5743, 0.2773], ["F", "2i", 0.2676, 0.1524, 0.7212], ["F", "2i", 0.4355, 0.173, 0.2643]], "relaxed_in": "r²SCAN", "starting_structure": "a calculated one from the Materials Cloud three-dimensional crystals database, as copied in the data set Massive Atomic Diversity"}, "ground_state": {"method": "r²SCAN", "program": "dft", "energy_above_hull_meV_per_atom": 0, "magnetic_order": "ferromagnetic"}, "notes_on_the_results": {"notes": ["It was stopped before it finished.", "The remaining notes are on the crystal's structure and ground state.", "The crystal's relaxation began in space group R-3 with 8 atoms in the primitive cell, and didn't keep that symmetry.", "Without a U, the gap in r²SCAN of a compound with moments on an open d shell can be several times too narrow.", "The ground state leaves out spin–orbit coupling, which is strong on Rh, and can change or remove the moments, and with them the order and any gap."]}, "run_times": {"this_calculation": ["HSE06 single point (16 atoms, 48 k-points, spin-polarised): 73 s on 16 vCPUs (AMD EPYC).", "PBEsol+U DFPT permittivity and Born charges with their ground state (16 atoms, 168 k-points, further k-points of its own for the field's response, spin-polarised): 4.3 min on 16 vCPUs (AMD EPYC).", "pydefect, image-charge correction: 2 s on 4 vCPUs (AMD EPYC).", "HSE06 ΔSCF core-level binding energy from a ground state and a core-hole run, unfinished (64 atoms, 12 k-points, spin-polarised): 6.0 h on 32 vCPUs (AMD EPYC).", "Together these used 194 vCPU-hours."]}}